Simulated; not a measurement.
{"material": "amorphous Si₄₅H₃₉C₁₆ at 2.186 g/cm³", "nominal_atomic_percent": {"C": 16.0, "H": 39.0, "Si": 45.0}, "how_its_cells_were_made": "Learned potentials (NEPs) cooled 6 melts of about 138 atoms (starting temperature 3000 to 3300 K) at 6.7 to 7.1 K/ps, at the stated density. Of several coolings of each, the amorphous one of lowest energy was annealed by the learned potential PET-MAD. The amorphous ones were 6 from NEP89. VASP, in r²SCAN+rVV10 without spin, then relaxed each glass's atoms at 0 K. Springs hindered gas molecules from forming while it was hot. The density is an input. So fast a quench leaves far more dangling bonds than a real film has, and the composition may really crystallise or unmix.", "caution": "Some of these results are doubtful; see the notes after them.", "remarks": ["Some of these results are doubtful; see the notes after them."], "cell": "Number 6 of 6. One cell's values scatter about the glass's.", "atoms_in_the_cell": {"C": 22, "H": 54, "Si": 62}, "structure": {"method": "A learned potential's quench, last relaxed in r²SCAN+rVV10 by our DFT code.", "cubic_cell_side_angstrom": 11.61, "positions_angstrom": {"C": [[6.53, 8.15, 1.77], [6.67, 4.53, 11.22], [4.83, 1.13, 8.06], [2.04, 8.27, 4.38], [6.77, 8.89, 3.06], [5.09, 4.03, 6.49], [4.13, 10.83, 3.55], [5.56, 7.02, 1.96], [7.61, 5.47, 7.1], [0.73, 11.01, 4.66], [7.02, 4.42, 8.01], [5.51, 4.33, 7.91], [3.81, 10.72, 5.02], [6.99, 10.42, 8.77], [7.27, 7.58, 10.16], [4.86, 9.96, 5.82], [6.38, 3.12, 10.78], [3.41, 6.63, 6.61], [5.98, 8.24, 9.76], [6.02, 9.27, 8.64], [0.64, 0.81, 5.33], [6.75, 6.69, 6.91]], "H": [[5.15, 11.2, 3.38], [4.61, 7.39, 4.36], [6.09, 6.85, 7.75], [7.46, 3.44, 7.77], [5.65, 1.64, 7.56], [5.12, 1.53, 4.98], [4.83, 0.09, 7.73], [7.37, 7.58, 6.83], [6.13, 8.81, 1.0], [5.01, 1.14, 9.14], [7.08, 10.96, 7.82], [5.49, 3.08, 6.17], [6.92, 0.62, 10.97], [5.83, 9.04, 3.59], [6.81, 2.86, 9.81], [5.78, 6.39, 2.82], [3.45, 11.51, 3.03], [8.57, 5.78, 7.53], [8.05, 8.32, 10.33], [5.54, 6.38, 1.08], [6.52, 4.63, 0.69], [6.68, 11.15, 9.51], [6.03, 5.25, 10.72], [4.13, 6.15, 10.19], [5.82, 10.49, 5.82], [3.31, 7.63, 7.04], [3.5, 7.88, 9.29], [4.56, 7.41, 2.14], [7.85, 5.05, 6.12], [7.71, 4.82, 11.02], [5.46, 4.77, 5.77], [5.55, 8.7, 10.65], [5.01, 9.68, 8.58], [5.15, 3.54, 8.57], [7.54, 5.76, 2.24], [8.0, 10.09, 9.03], [5.3, 2.93, 10.72], [4.07, 9.86, 3.05], [4.54, 9.85, 6.85], [4.43, 6.33, 6.8], [5.05, 5.24, 8.29], [4.01, 3.99, 6.35], [6.19, 8.78, 7.69], [5.03, 8.96, 5.43], [7.32, 4.65, 9.03], [6.79, 2.42, 11.49], [3.74, 0.12, 5.45], [4.31, 10.5, 10.07], [7.19, 9.89, 2.9], [7.16, 7.02, 11.08], [7.48, 7.78, 1.36], [6.16, 6.65, 6.0], [7.62, 6.88, 9.4], [5.28, 7.47, 9.46]], "Si": [[10.72, 4.63, 6.82], [8.64, 9.55, 5.77], [3.18, 8.76, 0.63], [9.96, 6.99, 1.4], [3.48, 1.2, 0.29], [6.49, 1.45, 4.41], [3.12, 1.85, 7.75], [0.31, 2.62, 0.66], [0.45, 5.33, 3.76], [11.42, 3.57, 8.8], [10.02, 8.44, 3.17], [2.15, 9.92, 5.3], [8.0, 8.01, 4.18], [10.66, 4.99, 10.52], [0.62, 6.77, 1.81], [0.19, 7.8, 4.64], [10.35, 11.4, 9.98], [4.63, 2.49, 1.85], [3.59, 4.59, 1.15], [2.24, 3.65, 8.91], [0.9, 11.48, 10.73], [2.11, 8.38, 9.17], [0.92, 3.11, 2.8], [8.17, 0.22, 5.42], [10.11, 4.88, 2.45], [6.77, 11.2, 0.43], [9.7, 3.04, 11.61], [11.08, 10.07, 8.01], [10.23, 7.04, 9.51], [9.11, 10.34, 0.07], [1.19, 9.22, 11.08], [4.46, 10.69, 11.54], [0.65, 6.84, 8.37], [9.58, 3.18, 5.51], [10.54, 8.43, 11.33], [1.11, 4.22, 5.79], [3.13, 2.73, 3.64], [9.52, 8.4, 7.62], [1.76, 9.93, 7.61], [10.88, 6.93, 6.51], [1.85, 8.66, 2.52], [0.71, 10.72, 2.74], [10.09, 10.54, 2.17], [7.74, 3.47, 4.12], [2.78, 5.01, 3.33], [8.57, 2.55, 2.09], [9.78, 1.95, 9.38], [3.31, 6.49, 11.38], [3.26, 6.91, 4.75], [2.26, 3.37, 11.25], [9.22, 1.54, 7.08], [8.17, 5.7, 3.59], [1.56, 0.42, 8.56], [11.14, 1.94, 4.29], [6.62, 1.29, 2.09], [2.1, 2.03, 5.62], [1.15, 5.63, 11.47], [2.2, 5.44, 7.43], [11.37, 0.66, 7.02], [1.45, 0.69, 1.23], [10.99, 9.88, 5.5], [9.42, 0.75, 3.39]]}}, "density": {"method": "It's an input.", "g_per_cm3": 2.19}, "pressure": {"method": "The static pressure at that density, in r²SCAN+rVV10 by our DFT code.", "known_error": "It was within 1.5 GPa of VASP's in 19 films. It depends on the quench, and isn't a prediction of a deposited film's stress.", "gpa": 5.4}, "thermal_conductivity": {"method": "Calculated by the harmonic theory of Allen and Feldman, in r²SCAN+rVV10 without spin, by our plane-wave PAW DFT code. That relaxed the cell's atoms again at its volume, to 0.003 eV/Å, and found its force constants by perturbation theory, at 500 eV and the k-point (¼, ¼, ¼). They were interpolated to 4×4×4 wavevectors. The long-ranged forces of the Born charges are left out in this cell, and the levels there are smeared by 0.05 eV. A mode's diffusivity sums its couplings to the others by the heat flux, and we gave that sum's delta function a Gaussian's standard deviation of 1.2 meV, which is four spacings of the lower half of the modes. The modes have Bose–Einstein statistics, and the structure is frozen at every temperature. Anharmonicity, the long free paths of sound waves, any electrons' heat and a film's interfaces are left out.", "known_error": "It failed its check, and can read far too low. For 17 films of silicon nitride, silicon and carbon at room temperature, it gave a median 0.7 of the measured value, and 0.4 to 1.0 for eight in ten. It told them apart no better than one constant does. Hydrogenated silicon came out at a third of the measured value, and a bulk diamond-like carbon at under a tenth. Three carbon films read 0.8 to 1.5 at room temperature, and 0.4 to 0.9 at 100 K.", "at_300_k_w_per_m_k": 0.578, "along_x_y_and_z_at_300_k_w_per_m_k": [0.454, 0.675, 0.605], "by_temperature_w_per_m_k": {"100 K": 0.362, "150 K": 0.464, "200 K": 0.522, "250 K": 0.556, "300 K": 0.578, "400 K": 0.603, "500 K": 0.617, "600 K": 0.625}, "notes_on_the_results": {"cautions": ["Its response to a field was very uneven, or off by over 10% by the program's estimate, so it was run again without the field."]}}, "notes_on_the_results": {"caution": ["Some or all of this glass's cells have partly unmixed, into domains about as wide as a cell. So the values can depend on the cell's size, and needn't be a uniform glass's."], "remarks": ["The cells together hold free molecules, which a real film might lose: 3 C2H6, 1 C3H8, 3 CH4."]}, "run_times": ["r²SCAN+rVV10 relaxation, perturbation theory with a field and Allen–Feldman sums in our DFT code (138 atoms): 1,763 s on 16 vCPUs (AMD EPYC).", "r²SCAN+rVV10 relaxation, perturbation theory and Allen–Feldman sums in our DFT code (138 atoms): 1,463 s on 16 vCPUs (AMD EPYC)."]}